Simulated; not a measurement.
{"title": "The binding of Al–Co pairs in Cu", "host": {"structure": "face-centred cubic", "space_group": "Fm-3m (225)", "sites_in_the_supercell": 108, "its_shortest_side_Å": 10.7}, "method": "Plane-wave PAW DFT in VASP 6.6.1, at 0 K and with no zero-point energy, in one periodic supercell of the ideal crystal. The learned potential PET-MAD proposed starts, and r²SCAN relaxed them. PBEsol and RPBE are single points on those structures, scaled to each one's own volume, and might themselves prefer others. All three share r²SCAN's corrections for a denser k-mesh and for elastic images. Relaxations were at a fixed lattice, at 420 eV on a 2×2×2 shifted mesh. The pairs' began shaken, and any symmetry that they nearly ended with was then made exact. The guests' values are from final single points at 500 eV, on a 4×4×4 shifted mesh, with Gaussian smearing of 0.2 eV extrapolated to none. The denser mesh is 6×6×6 shifted, with r²SCAN's density held, so VASP warns of its stress and forces, which aren't used. The potential relaxed 16 placings of the pair, and r²SCAN 3 of those: the nearest few, and the potential's lowest. So a lower form, or a bound one further apart, can have been missed. Alone, Co was relaxed with spin. The pairs were relaxed with spin, from one set of starting moments. A run with spin began with a few cycles of PBEsol+U, which aren't meant to converge, so that its moments started full. No value has a U.", "definitions": "A binding energy is the total energy of the two lone guests' cells, less that of the pair's cell and the perfect one, so it's positive where they attract. It's corrected for each cell's elastic energy with its periodic images, by point dipoles in an anisotropic continuum, from r²SCAN's stresses and stiffness in all three methods. Each guest is on the site that r²SCAN found lowest for it alone, of those listed as tried, and may shift in a pair. Only the lowest place of each sort is given, and another, such as a second kind of void, can lie within 0.03 eV. The host lacks only the atoms that the guests replace. No further vacancy, antisite or third guest takes part, and nothing precipitates, though any of those may lie far lower. Spins are collinear, with no spin–orbit coupling. A relaxation volume is that by which the free crystal would swell, and a moment is that in the atom's own sphere. A guest's neighbours are the host's atoms up to 0.35 Å beyond its nearest. A lone guest's offset of under 0.1 Å from its site may only be left from a shaken start.", "lab_check": "Pairs of two substitutional guests narrowly missed one of our marks against measurements. For five first-neighbour pairs of In in Cu and Ag, measured by perturbed angular correlation (tabulated by Baumvol et al., Phys. Rev. B 22, 5115), r²SCAN's mean error is 0.032 eV, or 29% of their mean binding, where the mark was 30%. But its mean error in their differences is 78% of the mean difference, where the mark was 70%. The sign is right in those five, and in five of six others of In in Ag (measured by Sternik and Królas). The sixth, In–Mn, attracts in the lab, while r²SCAN finds next to no binding. No other host, and no non-metal guest, was checked.", "known_errors": "The cell's size is probably the largest error. Going from 108 to 256 atoms moved r²SCAN's binding energy of the closest pair by 0.004 eV (2%) for Al–Al in Cu and 0.005 (10%) for Cu–Cu in Al, but by 0.08 (48%) for Ti–O in Al, whose greatest fell by 0.06 (60%). So one of under about 0.1 eV may be the cell's, even where the methods agree. Relaxing at the coarser settings can leave 0.02 eV, which is 20% of a weak binding of 0.1 eV. In five cases, denser meshes moved r²SCAN's by up to 0.024 eV (at most 14% of a case's largest), and the other two methods', with the shared correction, by up to 0.04 (at most 42%). In two, a higher cutoff with harder datasets moved them by up to 0.008 eV (5%). Those tests moved a lone guest's relaxation volume by up to 1.3 Å³ (20%). A harder search with the same potential, from another seed, found no lower pair in 6 of 6 cases. All these tests were in Al or Cu, but for one of the self-consistent mesh in Mo. Halving the smearing moves a binding energy by 0.005 eV on average (5% of a weak one), and by up to 0.025. No second code has repeated these values.", "host's_volume_per_atom_Å³": {"r²SCAN": 11.39, "PBEsol": 11.31, "RPBE": 12.41}, "lone_guests_in_r²SCAN": {"Al": {"site": "in place of Cu", "neighbours_Å": "12 Cu at 2.54", "off_its_site_Å": 0.0, "Bader_charge": 1.76, "relaxation_volume_Å³": 2.5, "principal_elastic_dipoles_eV": [2.5, 2.5, 2.5]}, "Co": {"site": "in place of Cu", "neighbours_Å": "12 Cu at 2.53", "off_its_site_Å": 0.0, "Bader_charge": 0.2, "moment_μB": 1.87, "relaxation_volume_Å³": 0.6, "principal_elastic_dipoles_eV": [0.6, 0.6, 0.6]}}, "pairs": [{"distance_Å": 2.55, "binding_energy_eV": {"r²SCAN": 0.036, "PBEsol": 0.142, "RPBE": 0.121}, "of_which_the_corrections_eV": {"for_images": 0.0, "to_the_densest_mesh": 0.006}, "r²SCAN": {"their_sites'_distance_Å": 2.53, "shared_neighbours": 4, "change_in_relaxation_volume_Å³": -0.1, "host's_largest_move_Å": 0.02, "Al": {"neighbours_Å": "7 Cu at 2.54, 4 Cu at 2.55", "off_its_site_Å": 0.01, "Bader_charge": 1.76, "moment_μB": 0.0}, "Co": {"neighbours_Å": "1 Cu at 2.52, 6 Cu at 2.53, 4 Cu at 2.55", "off_its_site_Å": 0.02, "Bader_charge": 0.01, "moment_μB": 1.81}}}, {"distance_Å": 3.57, "binding_energy_eV": {"r²SCAN": 0.008, "PBEsol": 0.01, "RPBE": 0.017}, "of_which_the_corrections_eV": {"for_images": 0.0, "to_the_densest_mesh": 0.001}, "r²SCAN": {"their_sites'_distance_Å": 3.57, "shared_neighbours": 4, "change_in_relaxation_volume_Å³": -0.1, "host's_largest_move_Å": 0.02, "Al": {"neighbours_Å": "12 Cu at 2.54", "off_its_site_Å": 0.0, "Bader_charge": 1.76, "moment_μB": 0.0}, "Co": {"neighbours_Å": "4 Cu at 2.53, 8 Cu at 2.54", "off_its_site_Å": 0.0, "Bader_charge": 0.2, "moment_μB": 1.88}}}, {"distance_Å": 4.38, "binding_energy_eV": {"r²SCAN": 0.007, "PBEsol": 0.03, "RPBE": 0.027}, "of_which_the_corrections_eV": {"for_images": 0.0, "to_the_densest_mesh": 0.001}, "r²SCAN": {"their_sites'_distance_Å": 4.37, "shared_neighbours": 2, "change_in_relaxation_volume_Å³": -0.1, "host's_largest_move_Å": 0.02, "Al": {"neighbours_Å": "12 Cu at 2.54", "off_its_site_Å": 0.0, "Bader_charge": 1.76, "moment_μB": 0.0}, "Co": {"neighbours_Å": "11 Cu at 2.53, 1 Cu at 2.54", "off_its_site_Å": 0.01, "Bader_charge": 0.19, "moment_μB": 1.87}}}], "greatest_binding_energy_of_these_eV": {"r²SCAN": 0.036, "PBEsol": 0.142, "RPBE": 0.121}, "the_methods'_agreement": {"the_closest_form": "attracts in r²SCAN, PBEsol and RPBE", "each_method's_lowest_form": "attracts in r²SCAN, PBEsol and RPBE", "methods_that_prefer_another_form_than_r²SCAN's_by_over_0.02_eV": "none"}, "pairing_constant": {"about": "The number of pairs over the product of the lone guests' numbers, all three counted per host atom, in a dilute solution at equilibrium. It's summed over the listed forms that bind, each by its number of orientations, and has no vibrational or magnetic entropy, so it's good only to an order of magnitude at best. It's less sure where a lone guest rattles on its site, as F does in Cu, whose 24 orientations could as well count as one. The guests may not move fast enough to reach it.", "log10_at_100_°C": {"r²SCAN": 1.9, "PBEsol": 3.0, "RPBE": 2.8}, "log10_at_400_°C": {"r²SCAN": 1.8, "PBEsol": 2.3, "RPBE": 2.2}}, "atoms_near_r²SCAN's_lowest_pair_Å": "Al 0.00 0.00 0.00; Co 1.80 -1.80 0.00; Cu 3.58 -3.58 0.00; Cu 1.79 -3.58 1.79; Cu 1.79 -3.58 -1.79; Cu 3.58 -1.79 1.79; Cu 3.58 -1.79 -1.79; Cu 3.59 0.00 0.00; Cu 0.00 -3.59 0.00; Cu -1.79 1.79 0.00; Cu 1.80 1.79 0.00; Cu -1.79 -1.80 0.00; Cu -1.79 0.00 1.80; Cu 0.00 1.79 1.80; Cu -1.79 0.00 -1.80; Cu 0.00 1.79 -1.80; Cu 1.80 0.00 1.80; Cu 1.80 0.00 -1.80; Cu 0.00 -1.80 1.80; Cu 0.00 -1.80 -1.80", "run_times": ["a reference's energy against its size, by r²SCAN in VASP (1 atoms): 138 s on 32 vCPUs (AMD EPYC).", "a reference's energy against its size, by PBEsol in VASP (1 atoms): 50 s on 32 vCPUs (AMD EPYC).", "a reference's energy against its size, by RPBE in VASP (1 atoms): 55 s on 32 vCPUs (AMD EPYC).", "a relaxation by r²SCAN at the quick settings, in VASP, 6 runs (108 atoms): 539 to 4,828 s each on 32 vCPUs (AMD EPYC).", "the strained host, for its stiffness, by r²SCAN in VASP, 6 runs (1 atoms): 391 to 592 s each on 32 vCPUs (AMD EPYC).", "tests of the perfect cell for a distortion and a moment, by r²SCAN in VASP (108 atoms): 4,659 s on 32 vCPUs (AMD EPYC).", "a single point by r²SCAN at the final settings, and on a denser mesh with its density held, in VASP, 8 runs (108 atoms): 1,331 to 19,799 s each on 32 vCPUs (AMD EPYC, Intel Xeon).", "a search with the learned potential PET-MAD, 3 runs: 32 to 65 s each on 8 vCPUs (AMD EPYC, Intel Xeon).", "a single point by PBEsol at the final settings, in VASP, 6 runs (108 atoms): 366 to 6,584 s each on 32 vCPUs (AMD EPYC).", "a single point by RPBE at the final settings, in VASP, 6 runs (108 atoms): 449 to 6,178 s each on 32 vCPUs (AMD EPYC, Intel Xeon)."]}